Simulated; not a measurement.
{"title": "A matched pair for the selective deposition of Mo: MoOCl₄, with SiMe₂(NMe₂)₂ as the inhibitor, on TiN(100) and on Al₂O₃", "precursor": "MoOCl₄ [tetrachlorooxomolybdenum]", "inhibitor": "SiMe₂(NMe₂)₂ [bis(dimethylamino)dimethylsilane]", "co-reactant": "H₂ [hydrogen]", "series": ["Selective deposition: each precursor, after SiMe₂(NMe₂)₂ [bis(dimethylamino)dimethylsilane], on two surfaces. The first is bare TiN(100), and the second is amorphous Al₂O₃ with 7.2 OH per nm²", "Selective deposition: MoOCl₄ [tetrachlorooxomolybdenum], after each inhibitor, on two surfaces. The first is bare TiN(100), and the second is amorphous Al₂O₃ with 7.2 OH per nm²"], "method": "Plane-wave PAW DFT, on periodic slabs. Learned potentials quenched any glass and proposed the poses and paths, and r²SCAN+rVV10 refined the lowest, so it gives the structures, bond lengths and charges. The other functionals' energies are single points on those structures, with hybrids only where the slab has a gap. A lower pose or path may exist, and only a few sorts of first reaction were searched. On a layer those were up to three sorts at what is left of the surface, and one attack on the inhibitor.", "known_errors": "Such calculations failed our test of whether they predict a measured selectivity. A kinetic rule, which we fixed beforehand, turned their energies into a call of growth on one surface, on the other, or with no selectivity. It was right for 22 of 50 published cases (44%), where always saying “no selectivity” is right for 25. Of the 25 selective cases it got 6 and had 3 backwards, and it called 9 of the other 25 selective. Where all the functionals agreed it was right for 19 of 38. On 24 further cases it got 11, as does that same guess. This tests the slabs, the energies and that rule together, and says nothing of any one energy's accuracy. The simpler comparisons of rates that are given here weren't tested themselves, and neither they nor the methods' agreement should be read as a forecast of whether or where a film grows. Each surface is one small, ideal patch, which is taken to stay as it is. A rate is that of the most reactive site that was found, however scarce, so a face with few such sites can seem as reactive as one with many. Steps, grain boundaries, dirt, later reactions, the precursor's decomposition in the gas and the growth of nuclei are left out, so a ratio of first steps' rates isn't a film's selectivity. This method's transition states missed our check against measurements: r²SCAN+rVV10 put 18 of 19, mostly of small molecules on silicon and metals, lower against the gas than experiments do, and was off by 0.38 eV on average (76% of their mean size, or 3.7 decades in a rate at 250 °C), and rev-vdW-DF2 by 0.30 eV (59%). A second check judged r²SCAN+rVV10's mean errors by pass marks that we fixed beforehand. Its measurements are mostly of small molecules, and its desorptions mostly of weakly bound ones, near 200 K. The 55 free-energy barriers to desorption from metals were 22% off, mostly too high, which passes, but is no better than guessing one value for all (rev-vdW-DF2 was 30% off, mostly too low, and misses). Without Au and Ag r²SCAN+rVV10's error is 32%, which would miss. The 31 on bare oxides and graphite were 18% off, which passes (rev-vdW-DF2 was 29% off, and misses). The 20 prefactors of desorption were 1.5 decades off, mostly too high, which only just passes, but is no better than guessing one value for all. The 16 free-energy barriers to a first reaction on metals were 26% off, mostly too low, which misses (rev-vdW-DF2 was 26% off, mostly too low, and misses). The 14 free-energy barriers to a layer's decomposition on metals were 51% off, mostly too high, which misses, and is no better than guessing one value for all (rev-vdW-DF2 was 50% off, and misses). The worst was four times too high, in a perfect layer that left its fragments no free site, and 3 more layers gave no value. The 10 chances that a precursor reacts at a collision were 4.2 decades off, too high in 8, which misses, and is no better than guessing one value for all (rev-vdW-DF2 was 4.0 decades off, too high in 8, and misses). About half of those references are our estimates from the dose that saturates a face, whereas the calculation is for its best site. The 12 chances that H₂ or CH₄ reacts at a collision with a metal were 1.6 decades off, too high in 12, which passes (rev-vdW-DF2 was 1.0 decades off, too high in 10, and passes). The 43 full layers' densities were 27% off, which misses. On metals the outcome was right for 42 of 43 molecules that react on heating, and 18 of 27 that leave whole, which misses. Another 5 of its slowest cases hadn't ended. No rate was checked for a precursor of Mo, Ru or Hf, on a native oxide, or for any precursor on a layer. The Al₂O₃ slab isn't in its lowest form. The values here count from the slab as it was prepared, unless they say otherwise.", "definitions": "Energies are electronic ones, in eV, with no zero-point term. A binding energy, a top and a reaction energy count from the surface and the molecule apart, and are negative where they lie lower. A reaction's top is its highest saddle, or what stands in for one, and its products may lie higher still. Its barrier is that top above the whole molecule's bound state, as it's given. No barrier was searched between that state and the gas or a path's start, so the desorption barrier is taken as the binding's size. A reaction's values are those of the site where its path was followed, and its product may lie lower at another. A table of the fastest reaction's rates takes each method's own fastest at each temperature. But on a layer each reaction's way in from the gas was followed too, and gives the top where it's the harder step. A layer's loss counts from the intact layer, with any co-reactant apart. It's that of one of the better-held molecules, so a weaker one may go sooner, and the last ones later. A method that has no value for it is given r²SCAN+rVV10's in the fates. Those and the uptakes are a freshly dosed layer's, before any co-reactant. A star marks what is bound to the surface, and ·H a molecule or ligand that has taken up a hydrogen.", "rates": {"about": "Rates are by transition-state theory, from each named method's energies on r²SCAN+rVV10's structures, with a value for each temperature. The spread is the range of the methods' logarithms. rev-vdW-DF2 and optB88-vdW are close kin, so their agreement shows little. Gases are ideal, with their translation, rigid rotation, symmetry number and spin. Calculated vibrations are r²SCAN+rVV10's harmonic ones, of the whole molecule and of the surface's light atoms that it engages. A small imaginary one counts as real, and any under 50 cm⁻¹ is raised to that. Vibrations from the clean face are r²SCAN+rVV10's harmonic ones for the same sort of state without the inhibitor, so they leave out any entropy that crowding takes. Estimated vibrations come from a rule of ours, which turns a gas's rigid motions into soft vibrations and is fitted to calculated ones, so their prefactors are only typical ones. On 919 calculated states, most of them outside that fit, it misses the free energy's thermal part by 12% on average (about 13-fold in a rate at 280 °C), and by far more with bulky ligands, so it's shifted to match a like calculated state where there is one. Every site is taken to cover 0.2 nm², to match the calculated one, to ignore its neighbours and to trap each molecule that strikes it while it's empty. Desorption follows from that by detailed balance. “At once” marks a constant over kT/h, about 10¹³ s⁻¹, where this theory fails and no spread is given. A reaction's rate is how fast an unreacted site is converted for good, if that were its only reaction. A product can fall back until its by-product leaves, or until a further step uses it up, which is assumed to take a second. Only the time that a site spends unreacted is counted, so a rate can exceed that step's. A layer's group that leaves as a molecule counts as lost only once it's in the gas. An H atom that splits off an arriving molecule on a metal is assumed not to return. The rate includes the wait for a molecule, so it can't exceed the collisions, and methods that all reach that limit may still differ on the barrier. Tunnelling, other conformers and a weakly bound molecule's free gliding are left out, so the spread isn't the whole error. These are single steps on an ideal face, and not rates of growth.", "celsius": [250, 400, 550], "pressures_Pa": {"precursor": 10, "inhibitor": 100, "co-reactant": 100}}, "surfaces": {"TiN(100)": {"is": "bare TiN(100)", "work_function_eV": {"r²SCAN+rVV10": 2.79}}, "Al₂O₃": {"is": "amorphous Al₂O₃ with 7.2 OH per nm²", "note": "This is one patch of 1.1 nm² of one glass, whose sites differ from each other and from other patches'.", "slab's_band_edges_from_the_vacuum_eV": {"r²SCAN+rVV10": {"highest_filled": -6.72, "lowest_empty": -2.14}, "HSE06-D3(BJ)": {"highest_filled": -7.6, "lowest_empty": -1.92}}}}, "precursor_on_the_clean_surfaces": {"TiN(100)": {"cell": "1.16 nm², 104 atoms before the gas, 3×3 k-points and 540 eV", "doubts": ["Some of these results are doubtful; see the notes after them."], "whole_molecule": {"held_by": "1 bond between its O and the face's Ti, 3 bonds between its Cl and the face's Ti and 1 bond between its Mo and the face's N", "shortest_distances_Å": {"its O to the face's Ti": 1.75, "its Cl to the face's Ti": 2.41, "its Mo to the face's N": 2.2}, "its_most_stretched_bond": "Mo–O, by 22%", "bader_charge_of_the_bound_molecule_e": -1.71, "binding_energy_eV": {"r²SCAN+rVV10": -6.12, "rev-vdW-DF2": -5.04, "optB88-vdW": -5.32, "spread": "1.08 eV (18%)"}, "vibrations": "calculated", "desorption": {"log10_prefactor_per_second_at_400_C": 18.3, "log10_rate_constant_per_second": {"r²SCAN+rVV10": [-39.4, -26.5, -18.4], "rev-vdW-DF2": [-29.1, -18.5, -11.8], "optB88-vdW": [-31.7, -20.5, -13.5], "spread": [10.3, 8.0, 6.6]}}}, "fastest_reaction_by_r²SCAN+rVV10_at_400_C": {"equation": "MoOCl₄ → MoOCl₃* + Cl*", "doubts": ["Some of these results are doubtful; see the notes after them."], "sort": "scission of its Mo–Cl bond", "lengths_at_its_top_Å": {"Mo–Cl, parting": 3.35}, "bader_charge_of_the_gas's_atoms_at_its_end_e": -2.06, "reaction_energy_eV": {"r²SCAN+rVV10": -6.42, "rev-vdW-DF2": -5.38, "optB88-vdW": -5.67, "spread": "1.04 eV (16%)"}, "vibrations": "calculated", "log10_prefactor_per_second_at_400_C": 12.6, "notes_on_the_results": {"doubts": ["By r²SCAN+rVV10 at 400 °C its product mostly falls back, so its rate rests on the assumed further step, and would be higher if that is quicker."]}}, "notes_on_the_results": {"doubts": ["The bound molecule has a bond far longer than in the gas (Mo–O, by 22%), so it's only loosely called whole."]}}, "Al₂O₃": {"cell": "1.11 nm², 111 atoms before the gas, 1×1 k-points and 540 eV", "doubts": ["Some of these results are doubtful; see the notes after them."], "whole_molecule": {"held_by": "1 bond between its Mo and the face's O, 2 hydrogen bonds between its Cl and the face's H and 1 hydrogen bond between its O and the face's H", "shortest_distances_Å": {"its Mo to the face's O": 2.04, "its Cl to the face's H": 2.07, "its O to the face's H": 2.22}, "its_most_stretched_bond": "Mo–Cl, by 12%", "bader_charge_of_the_bound_molecule_e": -0.23, "binding_energy_eV": {"r²SCAN+rVV10": -1.62, "rev-vdW-DF2": -1.32, "optB88-vdW": -1.55, "HSE06-D3(BJ)": -1.74, "spread": "0.42 eV (26%)"}, "vibrations": "calculated", "desorption": {"log10_prefactor_per_second_at_400_C": 17.5, "log10_rate_constant_per_second": {"r²SCAN+rVV10": [3.6, 6.7, 8.7], "rev-vdW-DF2": [6.5, 9.0, 10.5], "optB88-vdW": [4.3, 7.2, 9.1], "HSE06-D3(BJ)": [2.4, 5.8, 7.9], "spread": [4.1, 3.2, 2.6]}}}, "fastest_reaction_by_r²SCAN+rVV10_at_400_C": {"equation": "O–H* + MoOCl₄ → O–MoOCl₃* + HCl", "sort": "exchange of its Cl with the face's O–H", "lengths_at_its_top_Å": {"O–H, parting": 1.22, "H–Cl, forming": 1.55, "Mo–O, forming": 1.88}, "reaction_energy_with_the_by_product_in_the_gas_eV": {"r²SCAN+rVV10": -1.16, "rev-vdW-DF2": -0.96, "optB88-vdW": -1.11, "HSE06-D3(BJ)": -1.36, "spread": "0.40 eV (34%)"}, "the_same_with_the_product_settled_to_a_lower_form_which_the_rates_do_not_use_eV": {"r²SCAN+rVV10": -1.3, "rev-vdW-DF2": -1.1, "optB88-vdW": -1.3, "HSE06-D3(BJ)": -1.56, "spread": "0.46 eV (35%)"}, "desorption_barrier_of_the_by_product_eV": {"r²SCAN+rVV10": 0.53, "rev-vdW-DF2": 0.45, "optB88-vdW": 0.54, "HSE06-D3(BJ)": 0.54, "spread": "0.09 eV (17%)"}, "vibrations": "calculated", "log10_prefactor_per_second_at_400_C": 13.2}, "other_reactions": [{"equation": "MoOCl₄ → MoOCl₃* + Cl*", "doubts": ["Some of these results are doubtful; see the notes after them."], "r²SCAN+rVV10": {"reaction_energy_eV": -1.38}, "notes_on_the_results": {"doubts": ["At 400 °C its product mostly falls back.", "Its saddle is very loose, or another motion's."]}}], "notes_on_the_results": {"doubts": ["One of the face's protons moved to, or well towards, another atom under the bound molecule. The binding includes that, and no barrier to it was searched for."]}}}, "inhibitor_on_the_clean_surfaces": {"TiN(100)": {"cell": "1.16 nm², 104 atoms before the gas, 3×3 k-points and 510 eV", "whole_molecule": {"held_by": "2 bonds between its N and the face's Ti", "shortest_distances_Å": {"its N to the face's Ti": 2.5}, "its_most_stretched_bond": "Si–N, by 4%", "bader_charge_of_the_bound_molecule_e": -0.07, "binding_energy_eV": {"r²SCAN+rVV10": -1.43, "rev-vdW-DF2": -1.17, "optB88-vdW": -1.4, "spread": "0.26 eV (18%)"}, "vibrations": "calculated", "desorption": {"log10_prefactor_per_second_at_400_C": 20.2, "log10_rate_constant_per_second": {"r²SCAN+rVV10": [7.8, 10.6, 12.3], "rev-vdW-DF2": [10.3, 12.5, "at once"], "optB88-vdW": [8.2, 10.9, 12.6], "spread": [2.5, 1.9, null]}}}, "fastest_reaction_by_r²SCAN+rVV10_at_400_C": {"equation": "SiMe₂(NMe₂)₂ → SiMe₂(NMe₂)* + NMe₂*", "doubts": ["Some of these results are doubtful; see the notes after them."], "sort": "scission of its Si–NMe₂ bond", "lengths_at_its_top_Å": {"Si–N, parting": 2.28}, "bader_charge_of_the_gas's_atoms_at_its_end_e": 0.17, "reaction_energy_eV": {"r²SCAN+rVV10": -1.52, "rev-vdW-DF2": -1.19, "optB88-vdW": -1.42, "spread": "0.33 eV (22%)"}, "vibrations": "calculated", "log10_prefactor_per_second_at_400_C": 11.1, "notes_on_the_results": {"doubts": ["By r²SCAN+rVV10 at 400 °C its product mostly falls back, so its rate rests on the assumed further step, and would be higher if that is quicker.", "Its reaction energy is that of a lower form of the product, to which no way was calculated."]}}, "other_reactions": [{"equation": "SiMe₂(NMe₂)₂ → C₆H₁₇N₂Si* + H*, by C–H scission, with the H going to the face's N", "r²SCAN+rVV10": {"reaction_energy_eV": -0.26}, "notes_on_the_results": {"doubts": ["At 400 °C its product mostly falls back."]}}, {"equation": "SiMe₂(NMe₂)₂ → C₆H₁₇N₂Si* + H*, by C–H scission, on the face's metal atoms", "r²SCAN+rVV10": {"reaction_energy_eV": -1.25}}]}, "Al₂O₃": {"cell": "1.11 nm², 111 atoms before the gas, 1×1 k-points and 540 eV", "whole_molecule": {"held_by": "1 bond between its N and the face's Al and 1 hydrogen bond between its N and the face's H", "shortest_distances_Å": {"its N to the face's Al": 2.14, "its N to the face's H": 1.72}, "its_most_stretched_bond": "Si–N, by 6%", "bader_charge_of_the_bound_molecule_e": 0.06, "binding_energy_eV": {"r²SCAN+rVV10": -1.41, "rev-vdW-DF2": -1.26, "optB88-vdW": -1.57, "HSE06-D3(BJ)": -1.4, "ωB97M-V": -1.52, "spread": "0.31 eV (22%)"}, "vibrations": "calculated", "desorption": {"log10_prefactor_per_second_at_400_C": 20.9, "log10_rate_constant_per_second": {"r²SCAN+rVV10": [8.9, 11.6, "at once"], "rev-vdW-DF2": [10.3, 12.7, "at once"], "optB88-vdW": [7.4, 10.4, 12.3], "HSE06-D3(BJ)": [9.0, 11.6, "at once"], "ωB97M-V": [7.8, 10.7, 12.5], "spread": [2.9, 2.3, null]}}}, "fastest_reaction_by_r²SCAN+rVV10_at_400_C": {"equation": "O–H* + SiMe₂(NMe₂)₂ → O–SiMe₂(NMe₂)* + HNMe₂", "sort": "exchange of its NMe₂ with the face's O–H", "lengths_at_its_top_Å": {"O–H, parting": 1.28, "H–N, forming": 1.19, "Si–O, forming": 2.71}, "desorption_barrier_of_the_by_product_eV": {"r²SCAN+rVV10": 0.49, "rev-vdW-DF2": 0.39, "optB88-vdW": 0.53, "HSE06-D3(BJ)": 0.47, "ωB97M-V": 0.49, "spread": "0.14 eV (29%)"}, "vibrations": "calculated", "log10_prefactor_per_second_at_400_C": 11.6}, "other_reactions": [{"equation": "SiMe₂(NMe₂)₂ → SiMe₂(NMe₂)* + NMe₂*, with one of the face's OH pulled off it and onto the Si in the product's settled form, so that the unit has no bond to the face", "doubts": ["Some of these results are doubtful; see the notes after them."], "r²SCAN+rVV10": {"reaction_energy_eV": -1.44}, "notes_on_the_results": {"doubts": ["One of its bonds parts where no saddle was located, so its saddle is that of another stage.", "Its product is a neutral SiC₄H₁₃NO with no bond to the face, which could desorb. That wasn't calculated, so its rate isn't that of anything's staying, and leaves out any escape before that product falls back.", "Its reaction energy is that of a lower form of the product, to which no way was calculated."]}}]}}, "inhibitor_layers": {"TiN(100)": {"form": "a layer of SiC₄H₁₂N and C₂H₆N from SiMe₂(NMe₂)₂, held by Si–N and N–Ti bonds (SiMe₂(NMe₂)₂ → SiC₄H₁₂N* + C₂H₆N*)", "molecules_in_the_cell": 2, "molecules_per_nm2": 1.1, "height_Å": 4.0, "bonds_to_the_face_of_its_largest_fragment": {"Si–N": {"for_each_molecule": 1.0, "mean_Å": 1.73}, "N–Ti": {"for_each_molecule": 1.0, "mean_Å": 2.36}}, "share_of_the_face_hidden_from_above": 0.72, "widest_opening_from_above_Å": 2.9, "widest_opening_with_one_missing_Å": 9.0, "energy_of_adding_the_first_eV": {"r²SCAN+rVV10": -1.53, "rev-vdW-DF2": -1.19, "optB88-vdW": -1.41, "spread": "0.34 eV (22%)"}, "loss_by_heat": {"equation": "C₄H₁₂NSi* → CH₃* + C₃H₉NSi*", "doubts": ["Only the scission of one of each molecule's Si–C bonds was searched. Its other bonds may part far sooner.", "Some of these results are doubtful; see the notes after them."], "reaction_energy_eV": {"r²SCAN+rVV10": 1.44, "rev-vdW-DF2": 1.49, "optB88-vdW": 1.44, "spread": "0.05 eV (3%)"}, "vibrations": "calculated and estimated", "log10_rate_of_crossing_its_top_per_molecule_per_second": {"r²SCAN+rVV10": [-3.3, 0.3, 2.7], "rev-vdW-DF2": [-3.5, 0.2, 2.5], "optB88-vdW": [-3.6, 0.1, 2.4], "spread": [0.3, 0.2, 0.3]}, "notes_on_the_results": {"doubts": ["By r²SCAN+rVV10 at 400 °C its product mostly falls back, so its rate of crossing is an upper limit on its decomposing by this path.", "In C₄H₁₂NSi* → CH₃* + C₃H₉NSi* nothing was followed to the gas. Its products lie where the path ended, which may be far above their lowest places. So the molecule may decompose nearly as fast as it crosses that top."]}}, "loss_by_H₂": {"equation": "C₄H₁₂NSi* + H₂ → C₄H₁₃NSi + H*", "reaction_energy_with_the_by_product_in_the_gas_eV": {"r²SCAN+rVV10": 2.09, "rev-vdW-DF2": 1.86, "optB88-vdW": 2.05, "spread": "0.23 eV (11%)"}, "vibrations": "calculated", "log10_rate_per_molecule_per_second": {"r²SCAN+rVV10": [-19.1, -14.0, -10.7], "rev-vdW-DF2": [-18.4, -13.4, -10.2], "optB88-vdW": [-18.4, -13.4, -10.2], "spread": [0.7, 0.6, 0.5]}, "notes_on_the_results": {"doubts": ["Bonds other than its own changed too, and the energies include that."]}}}, "Al₂O₃": {"form": "a layer of SiC₄H₁₂N from SiMe₂(NMe₂)₂, held by Si–O bonds, in place of some of the face's H (SiMe₂(NMe₂)₂ + H* → SiC₄H₁₂N* + C₂H₇N)", "molecules_in_the_cell": 2, "molecules_per_nm2": 1.8, "height_Å": 3.6, "bonds_to_the_face": {"Si–O": {"for_each_molecule": 1.0, "mean_Å": 1.65}}, "hydrogen_bonds": {"the face's O–H to its N": {"for_each_molecule": 1.0, "mean_Å": 2.12}}, "share_of_the_face_hidden_from_above": 0.73, "widest_opening_from_above_Å": 3.0, "widest_opening_with_one_missing_Å": 7.0, "face's_protons_left_in_the_cell": {"O–H": 6}, "energy_of_adding_the_first_eV": {"r²SCAN+rVV10": -1.49, "rev-vdW-DF2": -1.36, "optB88-vdW": -1.55, "HSE06-D3(BJ)": -1.55, "ωB97M-V": -1.46, "spread": "0.19 eV (13%)"}, "loss_by_heat": {"equation": "C₄H₁₂NOSi* + H* → C₄H₁₃NOSi", "doubts": ["Some of these results are doubtful; see the notes after them."], "note": "In r²SCAN+rVV10 its top is crossed far faster than this, and the rate is set by the escape of what leaves.", "reaction_energy_with_the_by_product_adsorbed_eV": {"r²SCAN+rVV10": 0.38, "rev-vdW-DF2": 0.32, "optB88-vdW": 0.3, "HSE06-D3(BJ)": 0.41, "ωB97M-V": 0.39, "spread": "0.11 eV (29%)"}, "reaction_energy_with_the_by_product_in_the_gas_eV": {"r²SCAN+rVV10": 1.76, "rev-vdW-DF2": 1.56, "optB88-vdW": 1.81, "HSE06-D3(BJ)": 1.86, "ωB97M-V": 1.78, "spread": "0.30 eV (17%)"}, "vibrations": "calculated", "log10_rate_per_molecule_per_second": {"r²SCAN+rVV10": [3.5, 7.0, 9.2], "rev-vdW-DF2": [5.4, 8.5, 10.4], "optB88-vdW": [3.0, 6.6, 8.8], "HSE06-D3(BJ)": [2.5, 6.2, 8.6], "ωB97M-V": [3.3, 6.9, 9.0], "spread": [2.9, 2.3, 1.8]}, "notes_on_the_results": {"doubts": ["The layer is crowded, in that its weakest molecule gains 0.3 eV less than a lone one in r²SCAN+rVV10. Any one molecule's loss can relieve that, so a fast loss may only thin the layer."]}}, "loss_by_H₂": {"equation": "C₄H₁₂NOSi* + H₂ → C₄H₁₃NOSi + H*", "doubts": ["Where a top has no imaginary vibration, its softest one is taken as the reaction's.", "Some of these results are doubtful; see the notes after them."], "reaction_energy_with_the_by_product_in_the_gas_eV": {"r²SCAN+rVV10": 2.37, "rev-vdW-DF2": 2.23, "optB88-vdW": 2.53, "HSE06-D3(BJ)": 2.31, "ωB97M-V": 2.36, "spread": "0.30 eV (13%)"}, "vibrations": "calculated", "log10_rate_per_molecule_per_second": {"r²SCAN+rVV10": [-15.1, -11.0, -8.4], "rev-vdW-DF2": [-15.1, -11.0, -8.4], "optB88-vdW": [-15.6, -11.3, -8.6], "HSE06-D3(BJ)": [-14.5, -10.5, -8.0], "ωB97M-V": [-14.6, -10.6, -8.1], "spread": [1.1, 0.8, 0.6]}, "notes_on_the_results": {"doubts": ["Its top has no imaginary vibration among the atoms that were moved, so it's very flat, or needs more of the face to move.", "The layer is crowded, in that its weakest molecule gains 0.3 eV less than a lone one in r²SCAN+rVV10. Any one molecule's loss can relieve that, so a fast loss may only thin the layer."]}}}}, "precursor_on_a_full_layer": {"TiN(100)": {"note": "These take the layer as given, though r²SCAN+rVV10 doesn't show it to stay at 400 or 550 °C.", "cell": "1.78 nm², with 214 atoms in the slab and its layer, 2×2 k-points and a cutoff of 540 eV", "not_searched": ["No further reaction was searched, since in the learned potential the precursor reacts freely with the face itself."], "whole_molecule": {"held_by": "bonding of its O to the face's Ti, bonding of its O to an inhibitor's Si, bonding of its Cl to the face's Ti and bonding of its Mo to the face's N", "shortest_distances_Å": {"its Cl to the face's Ti": 2.43, "its O to an inhibitor's Si": 1.81, "its O to the face's Ti": 1.9}, "height_of_its_Mo_above_the_undisturbed_layer's_highest_heavy_atom_Å": -0.8, "bader_charge_of_the_bound_molecule_e": -2.31, "binding_energy_eV": {"r²SCAN+rVV10": -5.83, "rev-vdW-DF2": -4.72, "optB88-vdW": -5.0, "spread": "1.11 eV (19%)"}, "vibrations": "estimated", "desorption": {"log10_prefactor_per_second_at_400_C": 18.9, "log10_rate_constant_per_second": {"r²SCAN+rVV10": [-36.5, -24.1, -16.3], "rev-vdW-DF2": [-25.9, -15.9, -9.5], "optB88-vdW": [-28.5, -17.9, -11.2], "spread": [10.6, 8.2, 6.8]}}}, "fastest_reaction_by_r²SCAN+rVV10_at_400_C": {"equation": "MoOCl₄ → MoOCl₃* + Cl*", "doubts": ["Some of these results are doubtful; see the notes after them."], "sort": "scission of its Mo–Cl bond", "lengths_at_its_top_Å": {"Mo–Cl, parting": 3.68}, "reaction_energy_eV": {"r²SCAN+rVV10": -4.91, "rev-vdW-DF2": -3.87, "optB88-vdW": -4.2, "spread": "1.04 eV (21%)"}, "vibrations": "from the clean face and estimated", "log10_prefactor_per_second_at_400_C": 13.2, "notes_on_the_results": {"doubts": ["By r²SCAN+rVV10 at 400 °C its product mostly falls back, so its rate rests on the assumed further step, and would be higher if that is quicker."]}}}, "Al₂O₃": {"note": "These take the layer as given, though r²SCAN+rVV10 doesn't show it to stay at 250 or 400 or 550 °C.", "cell": "1.11 nm², with 145 atoms in the slab and its layer, 1×1 k-points and a cutoff of 540 eV", "not_searched": ["The clean face's reaction MoOCl₄ → MoOCl₃* + Cl* wasn't searched here."], "whole_molecule": {"held_by": "hydrogen bonding of its O to the face's H", "shortest_distances_Å": {"its O to the face's H": 2.26}, "height_of_its_Mo_above_the_undisturbed_layer's_highest_heavy_atom_Å": 1.1, "bader_charge_of_the_bound_molecule_e": -0.4, "binding_energy_eV": {"r²SCAN+rVV10": -0.74, "rev-vdW-DF2": -0.67, "optB88-vdW": -0.91, "HSE06-D3(BJ)": -0.72, "spread": "0.24 eV (32%)"}, "vibrations": "estimated", "desorption": {"log10_prefactor_per_second_at_400_C": 16.6, "log10_rate_constant_per_second": {"r²SCAN+rVV10": [10.8, 12.1, 12.9], "rev-vdW-DF2": [11.4, 12.6, "at once"], "optB88-vdW": [9.1, 10.8, 11.9], "HSE06-D3(BJ)": [11.0, 12.3, 13.0], "spread": [2.3, 1.8, null]}}}}}, "precursor_on_a_layer_with_one_molecule_missing": {"TiN(100)": {"note": "These take the layer as given, though r²SCAN+rVV10 doesn't show it to stay at 400 or 550 °C.", "cell": "1.78 nm², with 187 atoms in the slab and its layer, 2×2 k-points and a cutoff of 540 eV", "whole_molecule": {"held_by": "bonding of its O to the face's Ti, bonding of its Cl to the face's Ti and bonding of its Mo to the face's N", "shortest_distances_Å": {"its Cl to the face's Ti": 2.43, "its O to the face's Ti": 1.77}, "height_of_its_Mo_above_the_undisturbed_layer's_highest_heavy_atom_Å": -0.7, "bader_charge_of_the_bound_molecule_e": -1.89, "binding_energy_eV": {"r²SCAN+rVV10": -6.59, "rev-vdW-DF2": -5.45, "optB88-vdW": -5.78, "spread": "1.14 eV (17%)"}, "vibrations": "estimated", "desorption": {"log10_prefactor_per_second_at_400_C": 18.9, "log10_rate_constant_per_second": {"r²SCAN+rVV10": [-43.9, -29.9, -21.0], "rev-vdW-DF2": [-32.9, -21.3, -14.0], "optB88-vdW": [-36.0, -23.8, -16.0], "spread": [11.0, 8.6, 7.0]}}}, "reactions": "No further reaction was searched, since in the learned potential the precursor reacts freely with the face itself. The products of scission of its Mo–Cl bond didn't keep their bonds as DFT relaxed them."}, "Al₂O₃": {"note": "These take the layer as given, though r²SCAN+rVV10 doesn't show it to stay at 250 or 400 or 550 °C.", "cell": "1.11 nm², with 128 atoms in the slab and its layer, 1×1 k-points and a cutoff of 540 eV", "not_searched": ["The clean face's reaction MoOCl₄ → MoOCl₃* + Cl* wasn't searched here."], "whole_molecule": {"held_by": "bonding of its O to the face's Al and hydrogen bonding of its Cl to the face's H", "shortest_distances_Å": {"its Cl to the face's H": 2.28, "its O to the face's Al": 2.0}, "height_of_its_Mo_above_the_undisturbed_layer's_highest_heavy_atom_Å": -0.6, "bader_charge_of_the_bound_molecule_e": -0.78, "binding_energy_eV": {"r²SCAN+rVV10": -1.06, "rev-vdW-DF2": -0.76, "optB88-vdW": -1.03, "HSE06-D3(BJ)": -1.31, "spread": "0.55 eV (52%)"}, "vibrations": "estimated", "desorption": {"log10_prefactor_per_second_at_400_C": 17.6, "log10_rate_constant_per_second": {"r²SCAN+rVV10": [7.7, 9.9, 11.3], "rev-vdW-DF2": [10.5, 12.1, 13.1], "optB88-vdW": [7.9, 10.1, 11.4], "HSE06-D3(BJ)": [5.2, 8.0, 9.7], "spread": [5.3, 4.1, 3.4]}}}, "fastest_reaction_by_r²SCAN+rVV10_at_400_C": {"equation": "O–H* + MoOCl₄ → O–MoOCl₃* + HCl", "doubts": ["Some of these results are doubtful; see the notes after them."], "sort": "exchange of its Cl with the face's O–H", "lengths_at_its_top_Å": {"O–H, parting": 1.21, "H–Cl, forming": 1.55, "Mo–O, forming": 1.93}, "reaction_energy_with_the_by_product_in_the_gas_eV": {"r²SCAN+rVV10": -1.29, "rev-vdW-DF2": -1.14, "optB88-vdW": -1.35, "HSE06-D3(BJ)": -1.57, "spread": "0.43 eV (33%)"}, "desorption_barrier_of_the_by_product_eV": {"r²SCAN+rVV10": 0.51, "rev-vdW-DF2": 0.47, "optB88-vdW": 0.51, "HSE06-D3(BJ)": 0.36, "spread": "0.15 eV (29%)"}, "vibrations": "calculated and from the clean face and estimated", "log10_prefactor_per_second_at_400_C": 13.2, "notes_on_the_results": {"doubts": ["Other bonds changed too, or an inhibitor was pushed up, and the energies include that."]}}, "other_reactions": [{"equation": "O–[C₄H₁₂NSi]* + MoOCl₄ → O–MoOCl₃* + [C₄H₁₂NSi]Cl, where the inhibitor's group is in square brackets", "doubts": ["Some of these results are doubtful; see the notes after them."], "r²SCAN+rVV10": {"reaction_energy_with_the_by_product_in_the_gas_eV": -0.24}, "notes_on_the_results": {"doubts": ["Its saddle wasn't followed down to the reactants and the products.", "Other bonds changed too, or an inhibitor was pushed up, and the energies include that."]}}]}}, "comparison": {"about": "These are calculated steps on ideal slabs, and no forecast of whether or where a film grows, even where the methods agree. A rule that we built on such steps called 22 of 50 published cases of selective deposition rightly (44%), where always saying “no selectivity” gets 25. What follows comes from the same states as the rates above. The precursor's uptake is how often an empty site gains it for at least a second. Where the bound molecule stays that long, every collision is assumed to count, less any that a calculated saddle before that state turns back. Otherwise it's the collisions times the chance of its likeliest reaction that leaves its central atom there. It has a range where a product can fall back or carry that atom off, or where the whole molecule, if it ignored its neighbours, would fill most sites but leaves within a second, as the further step that uses that state up takes a second or no time. Where r²SCAN+rVV10 has a by-product leave within that second, its calculated exit is the further step, and gives no range. By our own criterion the inhibitor stays where a lone molecule takes the layer's form within 100 s at 100 Pa, and then can't return to the gas within a second. A form that loses an H to a metal, or an acidic one to a bare metallic nitride's N or a metal's adsorbed O (whose hop to the metal is assumed), stays instead unless it's over 0.2 eV uphill in free energy, with that H adsorbed or gone as H₂ at 0.1 Pa, and always where we lack the H's energy. The layer is then taken to be complete, unless heat removes one of its molecules, or takes one over the top of a scission on a metal (other than a β hydrogen's), within a second, which may only thin it, and the precursor then has no rate. Nor has it where a form that wouldn't last crosses such a top, or loses one of two fragments other than H, sooner than it returns to the gas. Otherwise, where no form stays the surface is taken to be clean, though a few molecules may still break there, and where only another form does, whose layer wasn't calculated, the precursor has no rate. A layer is full by our own cut-off on what a further molecule gains, and a missing molecule's site is as it was before the inhibitor came. Further bonds, cross-links and reactions of a molecule's leftover ligands are left out, and only a few sorts of loss were searched. A form that has given off a by-product is assumed not to return, though on a hydroxylated oxide it might, by taking a neighbouring OH's proton.", "the_inhibitor's_fate": {"TiN(100)": {"note": "These leave out a possible way of decomposing, which wasn't searched.", "r²SCAN+rVV10": ["stays", "doesn't stay", "doesn't stay"], "rev-vdW-DF2": ["doesn't stay", "doesn't stay", "doesn't stay"], "optB88-vdW": ["stays", "doesn't stay", "doesn't stay"]}, "Al₂O₃": {"r²SCAN+rVV10": ["thins or decomposes", "thins or decomposes", "thins or decomposes"], "rev-vdW-DF2": ["thins or decomposes", "thins or decomposes", "thins or decomposes"], "optB88-vdW": ["thins or decomposes", "thins or decomposes", "thins or decomposes"], "HSE06-D3(BJ)": ["thins or decomposes", "thins or decomposes", "thins or decomposes"], "ωB97M-V": ["thins or decomposes", "thins or decomposes", "thins or decomposes"]}}, "log10_of_the_precursor's_uptake_on_TiN(100)_over_that_on_Al₂O₃": {"without the inhibitor": {"r²SCAN+rVV10": [0.0, 0.0, 0.0], "rev-vdW-DF2": [0.0, 0.0, 0.0], "optB88-vdW": [0.0, 0.0, 0.0], "spread": [0.0, 0.0, 0.0]}}, "at_400_C": {"the inhibitor": "By r²SCAN+rVV10, on TiN(100) the inhibitor doesn't stay, and on Al₂O₃ it thins or decomposes. On Al₂O₃ heat removes a better-held molecule of the layer in about 10^-7 s (C₄H₁₂NOSi* + H* → C₄H₁₃NOSi, +1.8 eV). What that leaves can differ from the calculated gap.", "without the inhibitor": "By r²SCAN+rVV10, on TiN(100) the precursor binds by 6.1 eV and stays, and is assumed to be taken up at every collision, which is an upper limit, as any barrier on its way in is left out. On TiN(100) its bound state already has a bond far longer than in the gas, and so is partly reacted. On Al₂O₃ the precursor is taken up by reacting (O–H* + MoOCl₄ → O–MoOCl₃* + HCl), at about 10^4 s⁻¹. Its calculated uptake is within tenfold on the two by all 3 methods. It's over 1 s⁻¹ on both by all 3 methods."}}, "run_times": {"about": "Measured hours of all the calculations that this pair draws on, most of which other records share. A card is a GPU.", "programs": ["dft", "dft", "PET-MAD-S 1.6.0", "simple-dftd3 1.7"], "r²SCAN+rVV10": {"core_hours": 1428.87}, "rev-vdW-DF2": {"core_hours": 97.9}, "optB88-vdW": {"core_hours": 107.45}, "HSE06-D3(BJ)": {"core_hours": 24.66, "card_hours": 0.18}, "ωB97M-V": {"core_hours": 2.51, "card_hours": 0.24}, "searches, and other runs": {"core_hours": 717.28, "card_hours": 0.28}}}